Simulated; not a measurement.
{"formula": "BaSn2S5", "space_group": "Pccn", "property": "the gap and the moments in HISS, a hybrid with two range separations", "method": {"name": "a middle-range hybrid, starting from the crystal as relaxed in r²SCAN+rVV10", "program": "dft", "run_in": "HISS", "in_general": "HISS has exact exchange only at middle range (Lucero et al., 2012). Spin–orbit coupling and zero-point motion are left out. Allowing for those, in our tests it usually beat HSE06 in main-group semiconductors above 1.5 eV (tetrahedral ones mostly within 0.3), copper and silver halides, and wide-gap ionic crystals, though there it stays too narrow. Narrower gaps were too wide, and transition-metal oxides' by up to 3 eV. The DFT code gives the levels and the moments, and our own scripts find the band edges among them.", "caveats": ["The authors of HISS fitted its three parameters partly to the band gaps of a small set of solids, and this crystal may have been among them."]}, "notes": ["The DFT code calculated the crystal as relaxed in r²SCAN+rVV10, with no atom moved, in HISS, which has exact exchange only at middle range, on PBE: at most 36%, where two electrons are 0.8 Å apart, and none where they meet or are far apart."], "values": {"band_gap_by_HISS_in_eV": 2.92, "excess_of_the_least_direct_gap_over_the_band_gap_by_HISS_in_eV": 0.05}, "structure": {"cell": {"a": 6.673, "b": 10.693, "c": 11.352}, "sites": [["Ba", "4c", 0.25, 0.25, 0.1979], ["Sn", "8e", 0.2463, 0.5597, 0.4716], ["S", "4d", 0.25, 0.75, 0.3438], ["S", "8e", 0.0499, 0.5287, 0.6505], ["S", "8e", 0.0708, 0.1357, 0.4364]], "relaxed_in": "r²SCAN+rVV10", "starting_structure": "a measured one from the Crystallography Open Database"}, "notes_on_the_results": {"notes": ["Band gap (HISS): 2.92 eV, indirect, from a point near k = (0, 0, 0.39) to Γ. At their nearest, the two edges' k-points lie 0.22 Å⁻¹ apart. The least direct gap is 2.97 eV, at Γ. r²SCAN+rVV10's own gap is 1.97 eV, and its least direct gap is 2.04 eV. Here k is in the reciprocal axes of the conventional cell."]}, "run_times": {"this_calculation": ["HISS single point with band energies (32 atoms, 12 k-points, bands at 8 k-points): 12 min on 32 vCPUs (AMD EPYC)."]}}